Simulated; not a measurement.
{"formula": "C8H4MnO4", "space_group": "P2/c", "property": "dielectric response", "method": {"name": "r²SCAN+rVV10 finite displacements for the vibrations and the Born charges, by forces and Berry phases, and HSE06 perturbation theory for the electronic permittivity, at 0 K, in its magnetic order", "program": "dft", "known_error": "In our tests of this method on magnetic insulators in which HSE06 gave a value, most of them with a U, the electronic permittivity was typically 5% from the measured one (12 crystals, whose mean errors reached 10%), and the static one typically 7% (15, many measured at room temperature, whose mean errors reached 21%), but no tested crystal was molecular or hydrogen-bonded or was made of layers or chains."}, "notes": ["Perturbation theory here doesn't take r²SCAN with spin, so the electronic permittivity is HSE06's, on the same structure.", "Harmonic stretches of bonds to H lie several per cent above the real ones.", "The indices and the reflectance, at normal incidence, hold well below the gap and above the vibrations, and the polarisability is by Clausius and Mossotti's relation. A single permittivity is a mean over directions, and the single index and the reflectance follow from the mean electronic permittivity. The principal indices are listed lowest first, and the birefringence is their spread.", "Tensors have x along a and y in the plane of a and b, and a Born tensor is that of the atom at its site's listed position, with a row for each direction of the field. An element's sites are numbered in the structure's order.", "The listed frequencies are harmonic, at Γ and transverse, with each degenerate set given once. Stability away from Γ wasn't calculated.", "The remaining notes are on the crystal's structure and ground state.", "Without a U, the gap in r²SCAN+rVV10 of a compound with moments on an open d shell can be several times too narrow.", "r²SCAN+rVV10 can choose the wrong magnetic order, or give one to a crystal that really has none."], "caution": "Some of these results are doubtful; see the notes after them.", "structure": {"cell": {"a": 4.643, "b": 13.312, "c": 6.166, "beta": 114.97}, "sites": [["Mn", "2e", 0, 0.0548, 0.25], ["H", "4g", 0.2707, 0.492, 0.9076], ["H", "4g", 0.4499, 0.3292, 0.4378], ["C", "4g", 0.1541, 0.4211, 0.8384], ["C", "4g", 0.1568, 0.239, 0.8396], ["C", "4g", 0.3082, 0.3308, 0.9252], ["C", "4g", 0.3441, 0.1477, 0.9603], ["O", "4g", 0.2015, 0.0697, 0.9876], ["O", "4g", 0.3598, 0.1547, 0.4576]], "relaxed_in": "r²SCAN+rVV10", "starting_structure": "a measured one from the Crystallography Open Database"}, "values": {"static_permittivity": null, "electronic_permittivity": 3.06, "ionic_permittivity": null, "refractive_index": 1.75, "principal_refractive_indices": [1.529, 1.833, 1.869], "birefringence": 0.34, "reflectance_below_the_gap": 0.074, "electronic_polarisability_Å3_per_formula_unit": 16.8, "static_permittivity_tensor": null, "electronic_permittivity_tensor": [[3.0, 0, 0.49], [0, 3.49, 0], [0.49, 0, 2.69]], "born_charges_e": [{"site": "Mn", "mean": 2.45, "tensor": [[2.59, 0, 0.29], [0, 2.17, 0], [0.04, 0, 2.58]]}, {"site": "H1", "mean": 0.06, "tensor": [[0.16, -0.05, -0.05], [-0.05, -0.09, -0.02], [-0.04, -0.04, 0.13]]}, {"site": "H2", "mean": 0.09, "tensor": [[0.05, 0.01, -0.12], [0.06, 0.16, 0], [-0.14, 0.01, 0.08]]}, {"site": "C1", "mean": -0.04, "tensor": [[-0.16, 0.1, 0.06], [-0.02, 0.14, -0.03], [0.04, 0.1, -0.12]]}, {"site": "C2", "mean": -0.17, "tensor": [[-0.08, 0.19, -0.11], [0.27, -0.4, 0.19], [-0.06, 0.25, -0.02]]}, {"site": "C3", "mean": -0.11, "tensor": [[-0.02, -0.12, 0.06], [0.1, -0.2, -0.05], [0.08, -0.09, -0.11]]}, {"site": "C4", "mean": 2.01, "tensor": [[2.77, 0.55, 0.79], [0.4, 2.33, -0.61], [0.71, -0.76, 0.94]]}, {"site": "O1", "mean": -1.55, "tensor": [[-1.54, -0.86, 0.11], [-0.57, -2.02, 0.19], [0.06, 0.12, -1.08]]}, {"site": "O2", "mean": -1.53, "tensor": [[-2.47, -0.27, -0.9], [0.05, -1.0, -0.26], [-0.68, -0.4, -1.11]]}], "infrared_active_frequencies_cm-1": [27, 83, 147, 162, 179, 191, 192, 211, 256, 290, 304, 361, 370, 426, 436, 486, 559, 605, 654, 698, 718, 736, 807, 826, 831, 862, 922, 973, 1007, 1071, 1101, 1160, 1172, 1181, 1279, 1359, 1366, 1388, 1455, 1498, 1541, 1556, 1611, 1622, 3171, 3177, 3189, 3201], "permittivity_that_each_adds": null, "other_optical_frequencies_cm-1": [48, 86, 101, 136, 156, 163, 176, 178, 186, 208, 209, 249, 269, 293, 334, 402, 426, 434, 484, 557, 606, 660, 701, 716, 731, 806, 830, 834, 864, 908, 975, 998, 1081, 1115, 1169, 1174, 1218, 1283, 1367, 1372, 1427, 1475, 1502, 1535, 1545, 1610, 1628, 3173, 3179, 3189, 3204], "highest_polar_longitudinal_frequency_cm-1": 3202}, "ground_state": {"method": "r²SCAN+rVV10", "program": "dft", "energy_above_hull_meV_per_atom": 187, "magnetic_order": "antiferromagnetic"}, "notes_on_the_results": {"notes": ["Light that passes straight through the layers has indices of 1.529 and 1.833, which differ by 0.304.", "The static permittivity is too unsure to count as a result. A polar vibration, at 27 cm⁻¹, is too near zero to tell whether the crystal would distort, since for such a vibration a real frequency under 50 cm⁻¹ can't be told from an imaginary one. As calculated, the static permittivity would be 4.22 along b, and from 5.08 to 5.66 in the plane of a and c, with a mean of 4.99. The polar vibrations' mean frequency, weighted by what each adds and taken over inverse squares, is only roughly 55 cm⁻¹.", "The lowest optical vibration's kinetic energy is 65% C and 17% O, and the highest one's 92% H.", "The structure's symmetry forbids piezoelectricity.", "For comparison, the crystal was relaxed again and calculated wholly in PBEsol, with a U of 3.9 eV on Mn, without dispersion forces. Its volume there is 12.9% larger. Its gap on the k-mesh is then 2.72 eV. That gives a mean electronic permittivity of 2.91 and a static one of 4.61, with the lowest vibration at 13 cm⁻¹. That relaxation, and any run in PBEsol with phonons or Berry phases, count in this record's times, but not in its values."]}, "run_times": {"this_property": ["r²SCAN+rVV10 finite-difference Γ-point phonons with their ground state (68 atoms, 24 k-points, spin-polarised): 30 min on 16 vCPUs (AMD EPYC).", "r²SCAN+rVV10 single point with Berry-phase polarisation, 52 runs (68 atoms, 60 k-points, spin-polarised): 28 s to 1.8 min each on 16 vCPUs, summing to 57 min.", "HSE06 single point (68 atoms, 8 k-points, spin-polarised): 72 s on 16 vCPUs (AMD EPYC).", "HSE06 DFPT permittivity and Born charges with their ground state (68 atoms, 8 k-points, further k-points of its own for the field's response, spin-polarised): 7.5 min on 32 vCPUs (AMD EPYC).", "PBEsol+U single point (68 atoms, 20 k-points, spin-polarised): 14 s on 16 vCPUs (AMD EPYC).", "PBEsol+U relaxation, 3 runs (68 atoms, spin-polarised): from 16 s (12 k-points, 2 steps) to 49 s (20 k-points, 15 steps) on 16 vCPUs (AMD EPYC), summing to 94 s.", "PBEsol+U single point with band energies, 2 runs (68 atoms, 60 k-points, spin-polarised): 50 s (bands at 35 k-points) and 73 s (bands at 80 k-points) on 16 vCPUs (AMD EPYC).", "PBEsol+U DFPT Γ-point phonons, permittivity and Born charges with their ground state (68 atoms, 24 k-points, further k-points of its own for the field's response, spin-polarised): 12 min on 16 vCPUs (AMD EPYC).", "Together these used 32 vCPU-hours."]}}